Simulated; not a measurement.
{"formula": "Y3AgAl3Ge2", "space_group": "P-62m", "property": "optical response and colour of a metal", "method": {"name": "r²SCAN", "program": "dft", "known_error": "In our tests on 21 metals, its reflectance near 633 nm missed the measured one by 4 percentage points in the median, but by 19 to 28 in copper, TiN and AuAl₂, and in an earlier test by 38 in VN."}, "notes": ["The spectrum is that of independent particles, without local fields or spin–orbit coupling. The free electrons' damping isn't calculated, but taken as 0.1 eV. The transitions between bands are smeared by 0.1 eV, and their lifetimes, which would smooth peaks and dips, are left out.", "A reflectance is a flat surface's at normal incidence, and the colour is that of its mirror reflection in daylight. They and ε are means over polarisations. The film is free-standing and has that mean ε, and the sunlight is AM1.5G. The sphere is far smaller than the wavelength, and a value for a range is a mean over photon energy. The dip is the lowest clear local minimum from 390 to 750 nm, and its place is only rough.", "The lowest plasmon is taken as the first energy at which ε₁ rises through zero with an ε₂ under 2, or under 5 if that zero is sharp. The strongest peak of energy loss can lie far higher. Over 8 eV ε₁ often grazes zero, so the plasmon can be many eV wide, and another zero could have counted. Its energy hasn't been tested against measurement."], "structure": {"cell": {"a": 7.042, "c": 4.27}, "sites": [["Y", "3f", 0.4142, 0, 0], ["Ag", "1a", 0, 0, 0], ["Al", "3g", 0.7623, 0, 0.5], ["Ge", "2d", "1/3", "2/3", 0.5]], "relaxed_in": "r²SCAN", "starting_structure": "a calculated one from the Open Quantum Materials Database"}, "values": {"unscreened_plasma_energy_of_free_electrons_eV": 3.25, "least_unscreened_plasma_energy_over_polarisations_eV": 2.61, "polarisation_of_plasmon_and_onset": "across c", "lowest_plasmon_eV": 14.85, "interband_onset_eV": null, "reflectance_percent": {"450 nm": 56, "550 nm": 51, "633 nm": 54, "650 nm": 55}, "permittivity_at_633_nm": {"ε1": 0.3, "ε2": 21}, "dip_in_reflectance": {"wavelength_nm": 510, "reflectance_percent": 50}, "interband_ε2": {"0.5 eV": 34, "0.75 eV": 22, "1 eV": 24, "1.25 eV": 36, "1.5 eV": 36, "2 eV": 21, "3 eV": 18, "5 eV": 6.8}, "colour_CIELAB": {"L*": 77, "a*": 4, "b*": -4, "C*": 6}, "sunlight_absorbed_by_an_opaque_piece_percent": 44, "daylight_through_a_10_nm_film_percent": 22, "width_of_hyperbolic_range_eV": 0.0, "absorption_of_a_small_sphere_in_water_um2_per_um3": {"400 to 700 nm": 12, "700 to 1350 nm": 3.7}, "mean_interband_ε2_from_800_to_2500_nm": 29}, "ground_state": {"method": "r²SCAN", "program": "dft", "energy_above_hull_meV_per_atom": 0, "magnetic_order": "none"}, "notes_on_the_results": {"notes": ["The free electrons' plasma energy is 3.25 eV (3.5 across c and 2.6 along c). The plasmon is given for light polarised across c, where the crystal conducts best. That polarisation's ε₁ first rises through zero at 0.73 eV, but with an ε₂ of 27 that is too damped to count as a plasmon. The lowest zero that is sharp, or has little loss, is the plasmon at 14.85 eV.", "Up to 8 eV, the mean ε₂ of the transitions between bands has local peaks of 36 at 1.4 eV and 24 at 2.7 eV. For light polarised across c, the ε₂ of the transitions between bands is already over 1 at 0.3 eV, the lowest energy that is looked at, so no onset is given. A clear window, in which it stays under 1 just above the plasmon, is looked for only where the plasmon lies under 5 eV.", "At 633 nm, by axis, ε is −0.59 + 24i across c and 2.1 + 17i along c. Depending on the polarisation, it reflects 57% across c and 49% along c, a contrast of 8 points.", "The absorption of a small sphere of it in water has no strong, clear peak between 0.5 and 5 eV, but rises to 75 μm² per μm³ by 5 eV. The sphere's plasmon needs ε₁ near −3.5 and a small ε₂.", "From 2.68 eV to 4.05 eV, ε₁ is negative for one polarisation and positive for another, and that is the widest of several such stretches. But to count as hyperbolic it has to be larger in size than ε₂ in both, and no such range is 0.05 eV wide. Within that stretch it comes nearest at 3.39 eV, where ε is −5.2 + 14i across c and 5.0 + 13i along c."]}, "run_times": {"this_property": ["r²SCAN single point with independent-particle optics (9 atoms, 360 k-points, 114 bands, k·p interpolation between the k-points): 1.9 min on 4 vCPUs (AMD EPYC)."]}}